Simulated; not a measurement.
{"step": "SiBr2* → SiBr* + Br*", "face": "Mo₃Si(110)", "about": "Part of a network of reactions for the thermal atomic layer deposition of Mo3Si on itself. The slab was cut from the crystal at rev-vdW-DF2's lattice (a = 4.891 Å), and is 6.7 Å thick, with its lowest 44% of atoms held and Si outermost. In rev-vdW-DF2 it had the lowest surface energy of 15 endings of 5 low-index faces that aren't polar, each in its smallest cell, at chemical potentials midway between those of the film's equilibria with its two neighbouring solids. In rev-vdW-DF2's tests of this slab with Cl, CO and an adatom, a finer k-mesh than the energies' moved an energy of adsorption by up to 0.008 eV (0.5%), a wider cell (where the site was the same) by 0.005 eV (0.3%), and more held layers by 0.05 eV (3.1%), where the percentages are of those energies' mean size.", "method": "Plane-wave PAW DFT in our DFT code. rev-vdW-DF2 made the structures and vibrations, from starts that learned potentials proposed, and r²SCAN+rVV10, optB88-vdW and RPBE are single points on those structures. optB88-vdW is close kin to rev-vdW-DF2, so their agreement shows little, and RPBE has no dispersion, so it binds large fragments too weakly. A star marks what is adsorbed. Each fragment is alone in its cell on a clean face, where a film that grows is crowded and rough. Energies are electronic, with no zero-point energy unless they say so. The slab is Mo48Si24, with its lowest 32 atoms held, in a cell of 1.35 nm² by 22.5 Å, with a dipole correction. Its k-mesh is 2×2 shifted for structures and 3×3 shifted for energies, which are extrapolated from a Gaussian smearing of 0.2 eV. Each energy had a search for lower electronic states. rev-vdW-DF2's also tested for a magnet, and the other methods have spin only where it found one. Wavenumbers are with the slab held still, so by the reduced mass the stretch of a bond to one of its atoms is too low, by up to about half where that atom is much the lighter. Reactants and products are each at their lowest found, and apart, from runs that aren't among those timed here. Free molecules and solids were relaxed in rev-vdW-DF2 too, in cells and meshes of their own, and each method has one cutoff for them and the slab. Atoms count as bonded within 1.22 times the sum of their covalent radii plus 0.1 Å, and hollows of different stacking aren't told apart.", "search": "The learned potential PET-MAD began 18 scans and 40 guesses with the bonds half made, and refined the lowest, which it also tried at 24 other places. Another learned potential climbed from 32 copies of the lowest tops. DFT tried 4 of the lowest paths, and a lower one may exist. Moves between sites and conformers are taken to be faster than the step. One calculator jumped between all these structures, which is the likely cause of any warning on its trajectory's energy.", "known_errors": ["Against 15 barriers of small molecules on Ru, Rh, Ir and NiAl, derived from measurements (three are those of functionals that match molecular beams, one of them RPBE), the mean absolute error was 0.41 eV (46% of the mean size) in rev-vdW-DF2, 0.50 (55%) in r²SCAN+rVV10, 0.35 (39%) in optB88-vdW and 0.16 (18%) in RPBE. On average rev-vdW-DF2 put the 7 from the gas 0.56 eV (77%) too low, the 5 splittings on the surface 0.29 eV (31%) too low and the 3 recombinations 0.28 eV (22%) too high. In rev-vdW-DF2, 29 differences between them of over 0.2 eV (0.87 on average) were 58% off, and 86% had the right sign. So rev-vdW-DF2 missed our pass mark (0.2 eV and 25%, with differences under 50% off and 85% right in sign). RPBE met it. Trends between faces are barely tested. No measured case had a halogen, a precursor or a large ligand, or was on Mo or a silicide.", "A random 162 steps were searched again on PET-MAD alone, about three times as hard and from another seed. In rev-vdW-DF2 its top was over 0.1 eV lower (about 14% of a typical barrier) in 24, and that much higher in 11. Only 10 of the lower ones were converged saddles that lead to the products, and those were at most 0.5 eV lower.", "As a test of the program alone, VASP made r²SCAN+rVV10 single points on the same structures for 1099 steps of smaller fragments without spin. Its barriers differed from our DFT code's by a mean 0.004 eV (0.6% of their mean size), and by at most 0.03."], "outcome": "The top is a saddle that was converged on DFT's forces, with a negative curvature along its mode. DFT relaxations from its two sides gave the structures before and after it. Those could stop at 0.05 eV/Å, so either may be a shelf and no true minimum.", "top_above_the_reactants_eV": {"rev-vdW-DF2": 0.26, "r²SCAN+rVV10": 0.33, "optB88-vdW": 0.26, "RPBE": 0.29, "range": "0.07 eV, 25% of their mean size (0.07 eV without RPBE)"}, "top_above_the_free_molecule_eV": {"rev-vdW-DF2": -2.26, "r²SCAN+rVV10": -2.47, "optB88-vdW": -2.21, "RPBE": -1.44, "range": "1.03 eV, 49% of their mean size (0.26 eV without RPBE)", "signs": "agree"}, "reaction_energy_eV": {"rev-vdW-DF2": -0.09, "r²SCAN+rVV10": -0.12, "optB88-vdW": -0.05, "RPBE": -0.13, "range": "0.08 eV, of values near zero (0.07 eV without RPBE)", "signs": "agree"}, "rates": {"about": "By transition-state theory, at kT/h over the highest in free energy of the top and the two sides, with no tunnelling, diffusion or count of equivalent paths. Where two fragments meet, a constant is per site, and is to be multiplied by both coverages. The adsorbate's atoms vibrate harmonically on a rigid slab, with imaginary modes and those under 50 cm⁻¹ raised to that, which understates the entropy of what is loosely bound.", "°C": [200, 300, 400], "forward": {"rev-vdW-DF2_zero_point_change_to_the_top_eV": -0.02, "rev-vdW-DF2_prefactor_over_the_top_at_300_°C_per_s": "7.4e+12", "log10_rate_constant_per_s": {"rev-vdW-DF2": [10.3, 10.7, 11.1], "r²SCAN+rVV10": [9.5, 10.1, 10.5], "optB88-vdW": [10.2, 10.7, 11.1], "RPBE": [9.9, 10.5, 10.8], "range": [0.8, 0.6, 0.6], "range_without_RPBE": [0.8, 0.6, 0.6]}}, "backward": {"rev-vdW-DF2_zero_point_change_to_the_top_eV": -0.01, "rev-vdW-DF2_prefactor_over_the_top_at_300_°C_per_s": "4.4e+12", "log10_rate_constant_per_s": {"rev-vdW-DF2": [9.1, 9.7, 10.2], "r²SCAN+rVV10": [8.0, 8.8, 9.4], "optB88-vdW": [9.5, 10.0, 10.4], "RPBE": [8.2, 9.0, 9.6], "range": [1.5, 1.2, 1.0], "range_without_RPBE": [1.5, 1.2, 1.0]}}, "from_the_gas": {"about": "Of an ideal gas that is trapped at every collision, and then either leaves or takes this step, on 15 sites a nm².", "collisions_per_site_and_s_at_10_Pa": [5900.0, 5400.0, 4900.0], "log10_chance_per_collision": {"rev-vdW-DF2": [0.0, 0.0, 0.0], "r²SCAN+rVV10": [0.0, 0.0, 0.0], "optB88-vdW": [0.0, 0.0, 0.0], "RPBE": [0.0, 0.0, 0.0], "range": [0.0, 0.0, 0.0], "range_without_RPBE": [0.0, 0.0, 0.0]}}}, "in_rev-vdW-DF2": {"apart": {"SiBr2*": "Br to 1 Mo; Si to 1 Mo and 1 Si", "Br*": "Br to 1 Mo and 1 Si", "SiBr*": "Si to 2 Mo and 2 Si"}, "along_the_path": {"before": {"eV_against_the_top_on_the_structures_mesh": -0.25, "parting_Br1–Si2_Å": 2.4, "bonded": "Br to 1 Mo; Si to 1 Mo and 1 Si"}, "top": {"eV_against_the_top_on_the_structures_mesh": 0.0, "parting_Br1–Si2_Å": 2.94, "bonded": "Br to 1 Mo; Si to 2 Mo and 2 Si"}, "after": {"eV_against_the_top_on_the_structures_mesh": -0.39, "parting_Br1–Si2_Å": 4.96, "bonded": "Br to 1 Mo and 1 Si; Si to 2 Mo and 2 Si"}}, "at_the_top": {"bonds_to_the_slab_Å": {"Br1–Mo(s)": [2.68], "Si2–Si(s)": [2.4, 2.91], "Si2–Mo(s)": [2.41, 2.96]}, "own_bonds_Å": {"Si2–Br3": 2.23}, "bader_charge_e": -0.49, "bader_charges_e": {"Br1": -0.49, "Si2": 0.61, "Br3": -0.61}, "work_function_eV": {"clean": 4.7, "with_it": 5.0}, "d_band_centre_of_the_bonded_atoms_when_clean_eV": -0.28, "largest_move_of_a_slab_atom_Å": 0.16, "wavenumbers_cm-1": "137i 30 36 52 64 136 141 229 489", "structure_Å": "Br1 0.00 0.00 2.19; Si2 -2.80 0.59 1.50; Br3 -3.52 1.16 3.53; Mo(s) 0.24 -0.31 -0.46; Mo(s) -2.96 -0.66 -0.56; Mo(s) -3.76 2.46 -0.59; Si(s) -5.30 0.31 0.02; Si(s) -1.34 1.72 -0.03"}}, "notes": ["No barrier was sought between the gas and its adsorbed state."], "run_times": ["a search for a fragment's poses with the learned potential PET-MAD (75 atoms): 396 s on 16 vCPUs (AMD EPYC).", "a search for a step's saddles with the learned potential PET-MAD (75 atoms): 471 s on 16 vCPUs (AMD EPYC).", "rev-vdW-DF2 search for a saddle and its ends in our DFT code, with the learned potential PET-MAD choosing the steps, 2 runs (75 atoms): 374 to 902 s each on 16 vCPUs (AMD EPYC).", "rev-vdW-DF2 relaxation of a slab in our DFT code (72 atoms): 31 s on 16 vCPUs (AMD EPYC).", "rev-vdW-DF2 single point on a slab in our DFT code, with a search for lower electronic states, 3 runs (72 to 75 atoms): 19 to 352 s each on 16 vCPUs (AMD EPYC).", "r²SCAN+rVV10 single point on a slab in our DFT code, with a search for lower electronic states, 2 runs (72 to 75 atoms): 95 to 216 s each on 16 vCPUs (AMD EPYC).", "optB88-vdW single point on a slab in our DFT code, with a search for lower electronic states, 2 runs (72 to 75 atoms): 30 to 74 s each on 16 vCPUs (AMD EPYC).", "RPBE single point on a slab in our DFT code, with a search for lower electronic states, 2 runs (72 to 75 atoms): 39 to 47 s each on 16 vCPUs (AMD EPYC).", "searches for saddles and their ends with a learned potential, and not DFT (75 atoms): 27 s on one shared H100.", "rev-vdW-DF2 force constants of an adsorbate by finite differences in our DFT code (75 atoms): 289 s on 16 vCPUs (AMD EPYC)."]}